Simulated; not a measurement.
{"formula": "La8IrAg2", "space_group": "C2/m", "property": "electric field gradients and quadrupole couplings", "method": {"name": "r²SCAN", "program": "dft", "known_error": "These runs use's own PAW data, which differ from the ground state's."}, "notes": ["The gradients are for atoms at rest. Vzz is the tensor's principal value of largest size. A coupling is the size of eQVzz/h, for the isotope's tabulated quadrupole moment Q (Stone, IAEA, INDC(NDS)-0833, 2021). A site's number counts its element's sites in the structure's order.", "Spin–orbit coupling is left out, which can move the gradients at and beside Ir. In our tests it moved some heavy elements' by next to nothing, and Bi's in Bi₂Se₃ by over half."], "caution": "Some of these results are doubtful; see the notes after them.", "structure": {"cell": {"a": 19.031, "b": 5.449, "c": 7.017, "beta": 110.53}, "sites": [["La", "4i", 0.0885, 0, 0.443], ["La", "4i", 0.1634, 0, 0.0092], ["La", "4i", 0.2944, 0, 0.6689], ["La", "4i", 0.4794, 0, 0.1952], ["Ir", "2a", 0, 0, 0], ["Ag", "4i", 0.332, 0, 0.2711]], "relaxed_in": "r²SCAN", "starting_structure": "a calculated one from the Alexandria database"}, "values": {"sites": {"La1": {"Vzz_1e21_V_per_m2": 7.05, "asymmetry": 0.68, "isotope": "139La", "quadrupole_coupling_size_MHz": 35.1, "highest_NQR_line_MHz": 7.15}, "La2": {"Vzz_1e21_V_per_m2": -13.1, "asymmetry": 0.22, "isotope": "139La", "quadrupole_coupling_size_MHz": 65.3, "highest_NQR_line_MHz": 13.9}, "La3": {"Vzz_1e21_V_per_m2": 8.79, "asymmetry": 0.6, "isotope": "139La", "quadrupole_coupling_size_MHz": 43.8, "highest_NQR_line_MHz": 9.03}, "La4": {"Vzz_1e21_V_per_m2": 3.12, "asymmetry": 0.3, "isotope": "139La", "quadrupole_coupling_size_MHz": 15.5, "highest_NQR_line_MHz": 3.3}, "Ir": {"Vzz_1e21_V_per_m2": 9.7, "asymmetry": 0.6, "Vzz_axis": "towards a neighbouring La", "isotope": "191Ir", "quadrupole_coupling_size_MHz": 191, "highest_NQR_line_MHz": 101}, "Ag": {"Vzz_1e21_V_per_m2": 8.65, "asymmetry": 0.46}}}, "ground_state": {"method": "r²SCAN", "program": "dft", "energy_above_hull_meV_per_atom": null, "magnetic_order": "none"}, "notes_on_the_results": {"notes": ["By Löwdin's projections in the DFT code, Ir's d orbitals hold 8.04 electrons, and dxy + dx²−y² − (dxz + dyz)/2 − dz² is +0.01, with z along the axis of Vzz. These counts move charge from anions to cations, so they compare only between sites with like neighbours, and to about 0.03 electron. A positive imbalance makes Vzz more positive, but uneven p orbitals, which aren't counted, often outweigh it.", "The gradient at Ir is less sure than the known error says.", "At La1, La2, La3, La4 and Ag, a coarser mesh of k-points may change the gradient by up to a quarter, or by 0.04 × 10²¹ V/m² where it is small.", "The remaining notes are on the crystal's structure and ground state.", "We don't give the energy above the hull, which is in doubt."]}, "run_times": {"this_property": ["r²SCAN single point with electric field gradients (11 atoms, 576 k-points): 4.2 min on 4 vCPUs (Intel Xeon).", "r²SCAN single point with electric field gradients on a coarser k-mesh as a check (11 atoms, 288 k-points): 85 s on 4 vCPUs (Intel Xeon).", "r²SCAN single point (11 atoms, 288 k-points): 40 s on 16 vCPUs (Intel Xeon).", "Together these used 33 vCPU-minutes."]}}